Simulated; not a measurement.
{"subject": "A step of wet etching: the Si–O bond of Si(OH)₂–O in the ring Si(OH)₂O(SiH₂O)₂, attacked in water by HF, with 3 further water molecules", "context": "The cluster is a free molecule that stands for one site of strained SiO₂, with no lattice to hold it. The etchant is met in dilute HF. Clusters and etchants are crossed systematically, so this needn't be a workable etch, and one step's rate isn't a film's etch rate.", "cluster_smiles": "O[Si:1]1(O)O[SiH2]O[SiH2][O:2]1", "etchant_smiles": "[FH:3]", "numbered_atoms": "1 is the centre, 2 leaves it, and 3 or an atom like it attacks. Protons on N, O, S and halogens are free to move, so the names are of the starting forms.", "total_charge": 0, "method": {"search": "A learned potential (OrbMol-v2), with a correction for the solvent that we fitted to DFT, searched at random for the complexes, intermediates and saddles, with protons passing directly or by way of the other molecules. It kept only paths on which the named etchant breaks the named bond, though a water may bind the centre too, and which leave the cluster's other bonds whole. So an attack by another of the molecules, on another bond or on a capping group may be faster. Most of that search ran on a quicker network that we taught to copy the potential, which then refined the lowest. All structures are closed shells, so no path by way of radicals, or of the solid's own electrons and holes, was searched.", "structures_and_vibrations": "B3LYP-D4 in PySCF, in a C-PCM continuum of water with SMD's radii (but at least 2 Å for metals), then converged the lowest candidates, followed each saddle downhill to both its ends by relaxations in short steps, and gave the vibrations, by differences of its forces. Its basis is def2-SVP on H to F, and def2-TZVP on heavier atoms without the main groups' f functions, with diffuse functions on N, chalcogens and halogens. Every structure, vibration and energy here is from DFT or beyond. ", "energies": "Final energies are single points by PySCF, in the def2-TZVPD basis with density fitting, in SMD's continuum of water at 25 °C, with SMD18's radii for Br and I and at least 2 Å for each metal. Elements past Kr have def2's scalar-relativistic core potentials, and there is no other relativity, no spin–orbit coupling and no counterpoise correction. The second continuum is C-PCM, with 1.2 times the van der Waals radii (1.32 Å for H, and at least 2.4 Å for metals) and no surface tensions. The values in a vacuum are on the same structures. There most ions with two or more negative charges don't bind their last electrons, which only the basis holds in. CCSD(T) is a composite estimate of its basis limit in a vacuum, with ωB97M-V's solvation energy added: Hartree–Fock in quadruple zeta, MP2's correlation extrapolated from triple and quadruple zeta (both by PySCF), and Psi4's DLPNO-CCSD(T) less its local MP2 in triple zeta, with its normal cut-offs, but for a tight one on pairs and looser ones on triples. The bases are jun-cc-pV(n+d)Z for H, B to F and Al to Cl, cc-pwCVnZ for the d block, and aug-cc-pwCVnZ less its highest diffuse shell for the heavier p block, with core potentials from Cu on. The d block's outer cores and the heavier p block's d shells are correlated, and other cores are frozen. On 14 small reactions of ours, the local approximation was 0.014 eV (0.6% of their mean size) from canonical CCSD(T) on average, and at most 0.04 eV (3%), and bound every complex a little too weakly.", "charges_and_bond_orders": "Charges, Wiberg's bond orders (both in intrinsic atomic orbitals) and frontier levels are ωB97M-V's in SMD. Atoms are numbered by their lines in that point's own structure, and angles are in degrees.", "free_energies": "A free energy adds to each method's energy the zero-point and thermal terms of a rigid rotor and harmonic oscillator, with Grimme's free-rotor entropy for soft modes, at 1 mol/L. Each state is the lowest arrangement that was found for it, with no symmetry number or entropy of conformers, so values are for one bond. Changes of conformer and of hydrogen bonds, the moves of protons away from an intermediate's centre or within the reactants' and products' complexes, and a metal's uptake of water are all taken to be fast.", "barriers_and_rates": "The barrier is the largest rise in free energy along the path, from the separate reactants, their complex, or any intermediate that is reached before that rise's top. B3LYP-D4, with estimated thermal terms, judges which minima off the path are so reached. But where such a minimum seemed deep enough to raise the barrier, and its way in lay within about 30 kJ/mol of that top, ωB97M-V at 25 °C settles it for all methods. Every method's barrier is along the path that is lowest by ωB97M-V, which needn't be its own lowest. Rates are Eyring's, with no tunnelling or recrossing. The continuum is that of pure water at 25 °C at every temperature, which is a rough stand-in for a hot or concentrated bath, and its own entropy is counted in the energy. Bringing molecules together costs a gas's entropy here, so a barrier from the separate reactants probably grows too fast with temperature, by roughly 15 kJ/mol in 100 K, and these rates give no reliable activation energy."}, "known_errors": "These calculations missed their check against measurements, in every method. On 31 measured rates of molecules in water, ωB97M-V's barriers are 13 kJ/mol (17%) off on average, which is over a hundredfold in rate. It orders 49 of 53 clearly different pairs of molecules' rates rightly, but its differences are about as far off as the measured ones are large. Against 19 etch rates of Si, Ge and their compounds, each taken as one site's barrier, it's 27 kJ/mol (30%) off, and orders only 16 of 21 clear pairs rightly, so it doesn't predict selectivities. Its 22 activation energies are 30 kJ/mol (51%) too low on average. No molecule tested an oxidation, fluoride's attack on Si, or any bond of Si or Ge but Si–O, and nothing tested HfO₂, ZrO₂, a low-k film or any III–V compound but AlN. For Si–O bonds, ωB97M-V's barriers are 13 kJ/mol (19%) too high on average for four methylsiloxanes with H₃O⁺ and OH⁻, but 30 (30%) too low against six etch rates of silica. In our own tests, three new searches in place of the one, with an earlier and less thorough way of following them up, moved 102 barriers by 4 kJ/mol (6%) on average, 13 of them by over 10, and by at most 26. Converging and vibrating the structures again in a triple-zeta basis on every atom moved 21 smaller cases' barriers by 1.2 kJ/mol (1.4%) on average, and by at most 4. The forces leave out the grid's response. Adding it, on a finer grid, moved 34 structures' free energies by 0.3 kJ/mol on average (0.4% of a typical barrier), and by at most 3.", "separate_reactants": {"about": "The zero of every level is the cluster alone at 1 mol/L, and the etchant together with its waters at 1 mol/L, each in the continuum.", "cluster": {"centre": "Si2", "centre's_charge": 1.96, "centre's_neighbours": [{"atoms": "Si2–O8", "group": "O(Si), which leaves", "length_ang": 1.639, "bond_order": 0.71, "charge": -1.02, "hydrogen_bonds_accepted": 0}, {"atoms": "Si2–O1", "group": "OH", "length_ang": 1.625, "bond_order": 0.77, "charge": -0.91, "hydrogen_bonds_accepted": 0, "angle_from_the_leaving_atom": 112}, {"atoms": "Si2–O3", "group": "OH", "length_ang": 1.625, "bond_order": 0.77, "charge": -0.91, "hydrogen_bonds_accepted": 0, "angle_from_the_leaving_atom": 112}, {"atoms": "Si2–O4", "group": "O(Si)", "length_ang": 1.639, "bond_order": 0.71, "charge": -1.02, "hydrogen_bonds_accepted": 0, "angle_from_the_leaving_atom": 106}], "highest_filled_eV": -10.869, "lowest_empty_eV": 0.649}, "etchant_with_its_waters": {"molecules": "HF + 3 H₂O", "highest_filled_eV": -11.694}}, "mechanism": "associative: the centre takes a new group, and the bond breaks afterwards", "lowest_path_found": [{"point": "the reactants' complex", "molecules": "Si₃H₆O₅ + HF + 3 H₂O", "free_energy_at_25_C_kJ_per_mol": {"ωB97M-V": 20.1, "PBE0-D3(BJ)": 14.7, "r²SCAN-D4": 13.3, "LC-ωPBE-D3(BJ)": 19.5, "ωB97M-V in C-PCM": 22.5}, "energy_without_thermal_terms_by_ωB97M-V_kJ_per_mol": -33.4, "centre": "Si2", "centre's_charge": 1.93, "centre's_neighbours": [{"atoms": "Si2–O8", "group": "O(Si), which leaves", "length_ang": 1.636, "bond_order": 0.71, "charge": -1.02, "hydrogen_bonds_accepted": 0}, {"atoms": "Si2–O1", "group": "OH", "length_ang": 1.617, "bond_order": 0.79, "charge": -0.93, "hydrogen_bonds_accepted": 0, "angle_from_the_leaving_atom": 109}, {"atoms": "Si2–O3", "group": "OH", "length_ang": 1.619, "bond_order": 0.79, "charge": -0.93, "hydrogen_bonds_accepted": 0, "angle_from_the_leaving_atom": 108}, {"atoms": "Si2–O4", "group": "O(Si)", "length_ang": 1.658, "bond_order": 0.67, "charge": -1.02, "hydrogen_bonds_accepted": 1, "angle_from_the_leaving_atom": 106}]}, {"point": "saddle 1", "what": "Between the two ends of its descents, Si2–F9 forms, H19 moves from F9 to O10 and H21 moves from O10 to O12.", "unstable_mode_per_cm": "170i", "that_mode_mostly_changes": ["Si2–F9", "F9–H19"], "free_energy_at_25_C_kJ_per_mol": {"ωB97M-V": 52.4, "PBE0-D3(BJ)": 52.9, "r²SCAN-D4": 45.5, "LC-ωPBE-D3(BJ)": 52.7, "ωB97M-V in C-PCM": 62.8}, "energy_without_thermal_terms_by_ωB97M-V_kJ_per_mol": -10.5, "centre": "Si2", "centre's_charge": 1.9, "centre's_neighbours": [{"atoms": "Si2–O8", "group": "O(Si), which leaves", "length_ang": 1.682, "bond_order": 0.63, "charge": -1.03, "hydrogen_bonds_accepted": 0}, {"atoms": "Si2–O1", "group": "OH", "length_ang": 1.645, "bond_order": 0.75, "charge": -0.91, "hydrogen_bonds_accepted": 0, "angle_from_the_leaving_atom": 97}, {"atoms": "Si2–O3", "group": "OH", "length_ang": 1.662, "bond_order": 0.7, "charge": -0.88, "hydrogen_bonds_accepted": 1, "angle_from_the_leaving_atom": 97}, {"atoms": "Si2–O4", "group": "O(Si)", "length_ang": 1.651, "bond_order": 0.68, "charge": -1.02, "hydrogen_bonds_accepted": 0, "angle_from_the_leaving_atom": 101}, {"atoms": "Si2–F9", "group": "F", "length_ang": 2.134, "bond_order": 0.24, "charge": -0.62, "hydrogen_bonds_accepted": 1, "angle_from_the_leaving_atom": 177}], "other_changing_bonds": [{"atoms": "F9–H19", "length_ang": 1.308, "bond_order": 0.27}, {"atoms": "O10–H19", "length_ang": 1.082, "bond_order": 0.56}, {"atoms": "O10–H21", "length_ang": 1.047, "bond_order": 0.61}, {"atoms": "O12–H21", "length_ang": 1.481, "bond_order": 0.22}]}, {"point": "intermediate 1", "what": "an adduct", "molecules": "Si₃H₆O₅F⁻ + H₃O⁺ + 2 H₂O", "free_energy_at_25_C_kJ_per_mol": {"ωB97M-V": 48.0, "PBE0-D3(BJ)": 46.2, "r²SCAN-D4": 38.4, "LC-ωPBE-D3(BJ)": 49.9, "ωB97M-V in C-PCM": 55.3}, "energy_without_thermal_terms_by_ωB97M-V_kJ_per_mol": -24.7, "centre": "Si2", "centre's_charge": 1.91, "centre's_neighbours": [{"atoms": "Si2–O8", "group": "O(Si), which leaves", "length_ang": 1.794, "bond_order": 0.5, "charge": -1.0, "hydrogen_bonds_accepted": 1}, {"atoms": "Si2–O1", "group": "OH", "length_ang": 1.685, "bond_order": 0.68, "charge": -0.88, "hydrogen_bonds_accepted": 1, "angle_from_the_leaving_atom": 89}, {"atoms": "Si2–O3", "group": "OH", "length_ang": 1.688, "bond_order": 0.68, "charge": -0.88, "hydrogen_bonds_accepted": 1, "angle_from_the_leaving_atom": 89}, {"atoms": "Si2–O4", "group": "O(Si)", "length_ang": 1.667, "bond_order": 0.67, "charge": -1.02, "hydrogen_bonds_accepted": 0, "angle_from_the_leaving_atom": 94}, {"atoms": "Si2–F9", "group": "F", "length_ang": 1.733, "bond_order": 0.48, "charge": -0.66, "hydrogen_bonds_accepted": 0, "angle_from_the_leaving_atom": 176}]}, {"point": "saddle 2", "what": "Between the two ends of its descents, Si2–O8 breaks and H22 moves from O11 to O8.", "unstable_mode_per_cm": "598i", "that_mode_mostly_changes": ["O8–H22", "O11–H22"], "free_energy_at_25_C_kJ_per_mol": {"ωB97M-V": 45.8, "PBE0-D3(BJ)": 45.0, "r²SCAN-D4": 36.6, "LC-ωPBE-D3(BJ)": 45.7, "ωB97M-V in C-PCM": 50.0}, "energy_without_thermal_terms_by_ωB97M-V_kJ_per_mol": -11.7, "note": "By ωB97M-V, with the thermal terms, it lies under a neighbouring minimum, and so is no barrier from that side.", "centre": "Si2", "centre's_charge": 1.92, "centre's_neighbours": [{"atoms": "Si2–O8", "group": "O(Si), which leaves", "length_ang": 1.937, "bond_order": 0.38, "charge": -0.93, "hydrogen_bonds_accepted": 1}, {"atoms": "Si2–O1", "group": "OH", "length_ang": 1.674, "bond_order": 0.68, "charge": -0.88, "hydrogen_bonds_accepted": 1, "angle_from_the_leaving_atom": 84}, {"atoms": "Si2–O3", "group": "OH", "length_ang": 1.659, "bond_order": 0.74, "charge": -0.91, "hydrogen_bonds_accepted": 0, "angle_from_the_leaving_atom": 88}, {"atoms": "Si2–O4", "group": "O(Si)", "length_ang": 1.654, "bond_order": 0.68, "charge": -1.02, "hydrogen_bonds_accepted": 0, "angle_from_the_leaving_atom": 91}, {"atoms": "Si2–F9", "group": "F", "length_ang": 1.687, "bond_order": 0.52, "charge": -0.64, "hydrogen_bonds_accepted": 0, "angle_from_the_leaving_atom": 175}], "other_changing_bonds": [{"atoms": "O8–H22", "length_ang": 1.214, "bond_order": 0.41}, {"atoms": "O11–H22", "length_ang": 1.204, "bond_order": 0.42}]}, {"point": "the products' complex", "molecules": "Si₃H₇O₅F + 3 H₂O", "free_energy_at_25_C_kJ_per_mol": {"ωB97M-V": -1.5, "PBE0-D3(BJ)": -3.9, "r²SCAN-D4": -8.3, "LC-ωPBE-D3(BJ)": 3.6, "ωB97M-V in C-PCM": -2.7}, "energy_without_thermal_terms_by_ωB97M-V_kJ_per_mol": -63.3, "centre": "Si2", "centre's_charge": 2.0, "centre's_neighbours": [{"atoms": "Si2–O8", "group": "OH(Si), which leaves", "length_ang": 3.558, "bond_order": 0, "charge": -0.9, "hydrogen_bonds_accepted": 1}, {"atoms": "Si2–O1", "group": "OH", "length_ang": 1.621, "bond_order": 0.77, "charge": -0.92, "hydrogen_bonds_accepted": 1}, {"atoms": "Si2–O3", "group": "OH", "length_ang": 1.62, "bond_order": 0.79, "charge": -0.93, "hydrogen_bonds_accepted": 0}, {"atoms": "Si2–O4", "group": "O(Si)", "length_ang": 1.616, "bond_order": 0.73, "charge": -1.02, "hydrogen_bonds_accepted": 0}, {"atoms": "Si2–F9", "group": "F", "length_ang": 1.606, "bond_order": 0.63, "charge": -0.58, "hydrogen_bonds_accepted": 0}]}], "barrier": {"at_25_C_kJ_per_mol": {"ωB97M-V": 52.4, "PBE0-D3(BJ)": 52.9, "r²SCAN-D4": 45.5, "LC-ωPBE-D3(BJ)": 52.7, "ωB97M-V in C-PCM": 62.8}, "range_over_the_methods_kJ_per_mol": 17.3, "that_range_as_percent_of_ωB97M-V's_barrier": 33, "by_ωB97M-V_it_runs": "from the separate reactants to saddle 1", "its_parts_by_ωB97M-V_kJ_per_mol": {"energy_in_a_vacuum": 3.3, "the_continuum": -13.8, "zero_point_energy": 8.7, "thermal_enthalpy": -2.3, "minus_T_times_entropy": 56.5}, "the_same_rise_by_the_structures'_B3LYP-D4_kJ_per_mol": 54.2}, "rates": [{"celsius": 25, "barrier_by_ωB97M-V_kJ_per_mol": 52.4, "log10_of_the_rate_per_second_with_1_mol_per_L_of_etchant": {"ωB97M-V": 3.6, "PBE0-D3(BJ)": 3.5, "r²SCAN-D4": 4.8, "LC-ωPBE-D3(BJ)": 3.6, "ωB97M-V in C-PCM": 1.8}, "log10_of_the_dilute_rate_constant_from_the_separate_reactants_by_ωB97M-V_L_per_mol_s": 3.6}, {"celsius": 80, "barrier_by_ωB97M-V_kJ_per_mol": 63.4, "log10_of_the_rate_per_second_with_1_mol_per_L_of_etchant": {"ωB97M-V": 3.5, "PBE0-D3(BJ)": 3.4, "r²SCAN-D4": 4.5, "LC-ωPBE-D3(BJ)": 3.4, "ωB97M-V in C-PCM": 2.0}}], "net_reaction": {"about": "That bond's reaction with the neutral reagent, between separate molecules in the continuum with no explicit water, each at 1 mol/L but for water, which is pure. Against eight measured equilibria, ωB97M-V's net reactions are 28 kJ/mol (109%) too favourable for the four in which HF replaces a borate's OH, and 6 (47%) off on average for the rest. Against the NBS tables (Wagman et al., J. Phys. Chem. Ref. Data 11, Suppl. 2, 1982), ωB97M-V in SMD hydrates a lone HF 14 kJ/mol (43%) too weakly, and a water 4 kJ/mol (16%) too strongly, which by itself makes the side with HF too high.", "smiles": "F + O[Si]1(O)O[SiH2]O[SiH2]O1 >> O[SiH2]O[SiH2]O[Si](O)(O)F", "free_energy_at_25_C_kJ_per_mol": {"ωB97M-V": -20.4, "PBE0-D3(BJ)": -22.1, "r²SCAN-D4": -27.4, "LC-ωPBE-D3(BJ)": -17.2, "CCSD(T)": -19.2, "ωB97M-V in C-PCM": -19.3}, "energy_without_thermal_terms_by_ωB97M-V_kJ_per_mol": -56.4}, "other_saddles_or_held_points": {"about": "These are the structures' own B3LYP-D4 energies, with no thermal terms, above the reactants' complex. None is on the paths above.", "list": [{"between": ["the products' complex", "an adduct"], "is_a_saddle": true, "energy_kJ_per_mol": 54.4, "changing_bonds_ang": ["Si–O 1.91", "O–H 2.00", "O–H 1.24", "O–H 1.18"]}]}, "starts_in_the_search": 10333, "series": ["Si(OH)₂ in a ring of O and SiH₂, in which what changes is the ring's size", "Si(OH)₂–O in the ring Si(OH)₂O(SiH₂O)₂ with each etchant"], "structures_ang": {"the separate cluster": ["O 1.630 1.634 1.408", "Si 0.317 0.715 1.139", "O -0.512 0.855 2.529", "O 0.708 -0.841 0.806", "Si 0.437 -1.855 -0.472", "O -0.431 -0.987 -1.577", "Si -1.015 0.557 -1.584", "O -0.547 1.238 -0.152", "H 2.289 1.741 0.706", "H -1.347 0.377 2.639", "H -0.353 -3.014 -0.019", "H 1.727 -2.257 -1.061", "H -0.416 1.307 -2.703", "H -2.487 0.531 -1.656"], "the reactants' complex": ["O 1.225 -1.028 0.553", "Si 0.750 -0.187 -0.744", "O 1.179 1.374 -0.709", "O -0.891 -0.353 -0.910", "Si -1.859 -0.774 -2.189", "O -0.857 -1.334 -3.372", "Si 0.785 -1.479 -3.487", "O 1.399 -0.854 -2.090", "F -0.014 2.981 1.006", "O -0.416 1.467 2.771", "O 1.994 0.184 2.851", "O -2.051 -0.367 1.711", "H 1.541 -0.579 1.376", "H 0.744 2.002 -0.079", "H -2.581 0.415 -2.678", "H -2.776 -1.843 -1.756", "H 1.269 -0.696 -4.638", "H 1.150 -2.904 -3.594", "H -0.214 2.298 1.835", "H -1.053 0.779 2.422", "H 0.443 0.994 2.906", "H 2.208 -0.414 3.586", "H 2.752 0.786 2.779", "H -1.753 -0.400 0.779", "H -2.973 -0.070 1.671"], "saddle 1": ["O 1.952 2.139 -1.351", "Si 1.230 0.820 -0.683", "O 2.022 -0.080 0.467", "O -0.420 0.800 -0.602", "Si -1.645 -0.018 -1.322", "O -0.976 -1.122 -2.350", "Si 0.608 -1.332 -2.790", "O 1.488 -0.238 -1.965", "F 1.016 2.154 0.968", "O -0.815 1.735 2.445", "O 0.461 -2.233 1.283", "O -1.396 -0.722 2.530", "H 1.954 2.914 -0.771", "H 2.108 0.373 1.320", "H -2.480 0.928 -2.091", "H -2.443 -0.727 -0.304", "H 0.742 -1.102 -4.243", "H 1.011 -2.710 -2.437", "H 0.000 1.924 1.759", "H -1.598 2.215 2.125", "H -1.053 0.715 2.449", "H 1.087 -1.559 0.934", "H 0.132 -2.704 0.502", "H -0.740 -1.296 2.045", "H -2.245 -0.872 2.084"], "intermediate 1": ["O -0.012 1.032 1.534", "Si -0.961 0.837 0.155", "O -1.821 -0.579 -0.172", "O -1.086 2.115 -0.907", "Si -0.309 2.851 -2.135", "O 0.778 1.766 -2.746", "Si 1.082 0.244 -2.181", "O 0.459 0.116 -0.671", "F -2.329 1.439 1.032", "O 1.396 -1.944 0.594", "O -0.897 -3.052 0.533", "O 1.750 -0.644 2.748", "H -0.514 1.440 2.256", "H -2.733 -0.533 0.152", "H -1.278 3.217 -3.188", "H 0.421 4.041 -1.651", "H 2.543 0.031 -2.120", "H 0.453 -0.731 -3.100", "H 0.538 -2.511 0.658", "H 1.119 0.037 2.400", "H 1.082 -1.122 0.071", "H -1.282 -3.285 1.392", "H -1.324 -2.195 0.274", "H 1.329 -1.007 3.544", "H 1.597 -1.565 1.530"], "saddle 2": ["O 0.522 -0.647 -1.648", "Si 1.646 -0.930 -0.440", "O 1.830 -2.404 0.299", "O 2.462 0.379 0.157", "Si 2.253 1.849 0.834", "O 0.920 1.735 1.805", "Si -0.031 0.415 2.054", "O 0.159 -0.592 0.753", "F 2.863 -1.307 -1.547", "O -3.280 0.082 -0.931", "O -1.863 -1.781 0.170", "O -1.077 1.574 -1.400", "H 0.878 -0.768 -2.541", "H 1.240 -2.558 1.049", "H 3.435 2.175 1.654", "H 2.008 2.878 -0.196", "H -1.447 0.823 2.130", "H 0.403 -0.261 3.295", "H -2.549 0.730 -1.121", "H -2.476 -1.098 -0.278", "H -1.688 -2.479 -0.483", "H -0.836 -1.210 0.434", "H -0.467 0.810 -1.532", "H -3.853 0.518 -0.282", "H -1.052 2.067 -2.234"], "the products' complex": ["O 0.389 0.236 2.094", "Si 0.885 1.532 1.257", "O 2.015 1.198 0.146", "O -0.410 2.291 0.660", "Si -1.564 2.416 -0.501", "O -1.308 1.297 -1.663", "Si -0.333 0.419 -2.648", "O 0.860 -0.319 -1.781", "F 1.586 2.571 2.261", "O 0.152 -2.407 -0.315", "O -1.825 -1.101 0.991", "O 1.740 -2.011 1.903", "H 0.968 -0.588 2.093", "H 1.730 0.622 -0.609", "H -2.881 2.161 0.112", "H -1.476 3.769 -1.085", "H 0.341 1.325 -3.599", "H -1.181 -0.589 -3.318", "H -0.087 -3.241 -0.748", "H 1.300 -2.302 1.070", "H 0.622 -1.153 -1.278", "H -2.351 -1.582 1.647", "H -1.173 -0.585 1.512", "H 2.674 -1.893 1.672", "H -0.672 -2.068 0.126"]}, "run_times": ["search by a learned potential (OrbMol-v2) plus a model of solvation (25 atoms): 799 s on 32 vCPUs (AMD EPYC).", "convergence of saddles, with the descents to their ends, by B3LYP-D4 in C-PCM water, in PySCF, 4 runs (25 atoms): 557 to 883 s each on 8 vCPUs (AMD EPYC).", "relaxation of the lowest candidates by B3LYP-D4 in C-PCM water, in PySCF, 5 runs (14 to 25 atoms): 115 to 462 s each on 8 vCPUs (AMD EPYC, Intel Xeon).", "vibrations by B3LYP-D4 in C-PCM water, in PySCF, 7 runs (14 to 25 atoms): 156 to 968 s each on 16 vCPUs (AMD EPYC).", "search by a learned potential (OrbMol-v2) plus a model of solvation, 3 runs (11 to 16 atoms): 96 to 238 s each on 16 vCPUs (AMD EPYC, Intel Xeon).", "relaxation of the lowest candidates by B3LYP-D4 in C-PCM water, in PySCF, 2 runs (2 to 11 atoms): 12 to 117 s each on 4 vCPUs (AMD EPYC).", "vibrations by B3LYP-D4 in C-PCM water, in PySCF, 2 runs (2 to 11 atoms): 7 to 113 s each on 4 vCPUs (AMD EPYC).", "search by a learned potential (OrbMol-v2) plus a model of solvation (2 atoms): 11 s on 4 vCPUs (AMD EPYC).", "def2-TZVPD single points in PySCF, in four functionals in SMD water, and in ωB97M-V also in C-PCM and a vacuum, 9 runs (2 to 25 atoms): 11 to 890 s each on 4 vCPUs (AMD EPYC)."]}